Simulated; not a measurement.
{"material": "amorphous Mg₀.₆Al₀.₄O₁.₂ on 4H-SiC", "family": "amorphous insulators on GaN and silicon carbide", "design": {"channel": "4H-SiC", "host": "Mg", "guest": "Al", "share": 0.4, "nitrogen": 0}, "what": "one cell of amorphous Mg₀.₆Al₀.₄O₁.₂", "formula": "Al24Mg36O72", "method": "Quenched from the melt with the learned potential PET-MAD, which also gave the vibrations, and relaxed with its cell in r²SCAN (our DFT code). The gap with vibrations is from one snapshot, so its difference from the gap at rest is noisy. A gap is at Γ. It passes over one filled level for every 20 anions, and up to as many empty ones that are spread over fewer than ten atoms. The optical permittivity is from r²SCAN in VASP.", "check_against_measurements": {"summary": "Barriers for holes were compared with 18 photoemission values from three groups, mostly of simple oxides on GaN. A change of insulator within one group's values was 0.63 eV off, against 1.03 eV for predicting no change, but among the metal oxides alone it was hardly better than predicting no change. Barriers for electrons failed the same check (1.6 eV off, no better than no change), and oxynitrides, the interface's own dipole and the other properties are unchecked.", "properties": {"barrier for holes": {"bar": "missed, with an error in a change of 0.63 eV, where 0.5 was allowed and predicting no change gives 1.03", "least_change_taken_as_resolved": "0.65 eV"}}, "failed": {"barrier for electrons": "an error in a change of 1.63 eV, against a bar of 0.50 and 1.60 for predicting no change"}}, "known_limit": "Against 12 measured cases on GaN and SiC, ten of this method's conduction edges were within about 0.8 eV, as often high as low. MgO's was about 3 eV too low, and that of an oxide of Al and Ti 1.5 eV too high. So a change in the barrier for electrons between insulators was no better than predicting none.", "caveats": ["By our own rule, a cell is partly crystallised if its cations' strongest Bragg peak is over half a perfect crystal's. Glassy ones have 0.15 to 0.4 of it, and some lie between.", "The hybrid's gaps of these glasses can miss those of real films by about 2 eV either way. Silica's is 9.9 eV against a measured 8.9 (Afanas'ev and Stesmans, 2000), and MgO's barriers on GaN are 2.3 eV for holes and 0.1 for electrons, against a measured 1.2 and 2.8 (Supardan and colleagues, 2019)."], "quench_ps": 14.1, "partly_crystallised": false, "density_g_cm3": 2.781, "optical_permittivity_zz": 2.672, "gap_ev": {"r2scan": 3.809, "hse06": 4.849, "dielectric_dependent_pbe0": 6.778, "dielectric_dependent_pbe0_with_vibrations": 6.581}, "cations": {"Al": {"anions_around": 4.167, "median_bond_angstrom": 1.767}, "Mg": {"anions_around": 4.528, "median_bond_angstrom": 2.025}}, "largest_force_left_ev_angstrom": 0.035, "structure_from_learned_potential": {"lattice_angstrom": [[11.654, 0.0, 0.0], [0.0, 11.654, 0.0], [0.0, 0.0, 11.654]], "sites_fractional": [["Mg", 0.5933, 0.4204, 0.7384], ["O", 0.7028, 0.8757, 0.0328], ["Mg", 0.6279, 0.9818, 0.6485], ["Mg", 0.5738, 0.3557, 0.9702], ["O", 0.0079, 0.1753, 0.9642], ["O", 0.7189, 0.1356, 0.6482], ["Al", 0.0464, 0.7932, 0.8687], ["O", 0.0099, 0.3995, 0.3514], ["O", 0.2332, 0.5152, 0.3356], ["O", 0.6446, 0.7622, 0.2616], ["Mg", 0.517, 0.414, 0.5049], ["Mg", 0.3061, 0.5001, 0.6169], ["Al", 0.151, 0.1966, 0.9249], ["O", 0.5737, 0.9809, 0.2742], ["O", 0.0547, 0.1992, 0.2292], ["O", 0.1624, 0.1959, 0.7757], ["Mg", 0.207, 0.1278, 0.276], ["Al", 0.3447, 0.7551, 0.031], ["O", 0.5935, 0.5317, 0.6036], ["O", 0.2451, 0.9141, 0.6319], ["Mg", 0.0425, 0.3637, 0.1812], ["Mg", 0.3737, 0.5472, 0.8502], ["Mg", 0.5265, 0.4726, 0.1798], ["O", 0.7831, 0.0762, 0.8721], ["Mg", 0.9489, 0.3377, 0.9105], ["Mg", 0.2572, 0.4718, 0.0744], ["Al", 0.245, 0.9483, 0.9642], ["O", 0.8169, 0.5487, 0.2484], ["O", 0.4412, 0.6149, 0.2502], ["O", 0.7653, 0.9038, 0.5937], ["Mg", 0.5051, 0.0737, 0.1557], ["Mg", 0.1188, 0.6064, 0.2662], ["O", 0.0609, 0.9682, 0.1577], ["O", 0.2192, 0.9654, 0.3353], ["Mg", 0.9204, 0.8999, 0.6473], ["O", 0.6438, 0.2618, 0.8423], ["O", 0.5611, 0.2092, 0.2488], ["O", 0.5416, 0.4972, 0.8814], ["O", 0.5502, 0.7378, 0.8889], ["Mg", 0.0051, 0.6581, 0.567], ["O", 0.7418, 0.1265, 0.3824], ["O", 0.7622, 0.4515, 0.7179], ["O", 0.8101, 0.4693, 0.4868], ["O", 0.1211, 0.6923, 0.7896], ["O", 0.7689, 0.0906, 0.143], ["Mg", 0.5477, 0.8799, 0.9819], ["Al", 0.9018, 0.5024, 0.3751], ["Mg", 0.9753, 0.7802, 0.372], ["O", 0.0008, 0.0319, 0.7033], ["O", 0.4613, 0.8101, 0.1071], ["Mg", 0.2836, 0.2992, 0.715], ["Al", 0.3376, 0.239, 0.0448], ["Al", 0.5398, 0.1458, 0.8767], ["O", 0.0085, 0.6095, 0.4022], ["Al", 0.6238, 0.6149, 0.9409], ["Al", 0.7445, 0.2005, 0.5146], ["Mg", 0.4967, 0.6682, 0.5862], ["O", 0.3608, 0.8569, 0.9056], ["O", 0.2432, 0.8559, 0.0868], ["Mg", 0.0071, 0.1785, 0.6343], ["O", 0.4999, 0.8615, 0.6837], ["Mg", 0.4982, 0.2009, 0.6254], ["O", 0.5081, 0.0811, 0.7485], ["O", 0.5213, 0.0132, 0.5122], ["O", 0.243, 0.4643, 0.776], ["Al", 0.7489, 0.0205, 0.0068], ["Al", 0.7775, 0.6969, 0.2757], ["O", 0.2146, 0.3574, 0.5586], ["O", 0.6017, 0.2625, 0.5029], ["O", 0.5747, 0.0517, 0.9942], ["Al", 0.5352, 0.7048, 0.1805], ["Al", 0.7182, 0.1933, 0.247], ["O", 0.9169, 0.8341, 0.8061], ["Al", 0.7391, 0.5401, 0.596], ["Al", 0.1073, 0.5385, 0.7532], ["O", 0.3774, 0.6679, 0.7242], ["O", 0.81, 0.6684, 0.6327], ["O", 0.8905, 0.2465, 0.5259], ["O", 0.6562, 0.3861, 0.1086], ["O", 0.8615, 0.8096, 0.2118], ["O", 0.172, 0.6025, 0.5906], ["Mg", 0.9576, 0.2402, 0.368], ["Mg", 0.1483, 0.9574, 0.4923], ["O", 0.0266, 0.8317, 0.5252], ["Mg", 0.5551, 0.8813, 0.4056], ["O", 0.1066, 0.5145, 0.1296], ["Al", 0.767, 0.1923, 0.7781], ["Al", 0.1714, 0.8882, 0.2193], ["O", 0.2088, 0.3127, 0.0058], ["Mg", 0.1305, 0.4745, 0.4634], ["Mg", 0.9891, 0.5625, 0.0217], ["Mg", 0.1656, 0.028, 0.7297], ["O", 0.4449, 0.3617, 0.6673], ["Al", 0.4156, 0.2796, 0.2644], ["O", 0.4049, 0.5588, 0.4982], ["O", 0.3328, 0.1549, 0.6084], ["Al", 0.7924, 0.4161, 0.1587], ["Al", 0.9713, 0.8524, 0.1149], ["O", 0.818, 0.3047, 0.2584], ["Al", 0.2451, 0.2191, 0.5027], ["Mg", 0.8638, 0.5713, 0.7848], ["Al", 0.3763, 0.533, 0.356], ["O", 0.4679, 0.4079, 0.3369], ["O", 0.6007, 0.7538, 0.4958], ["O", 0.3557, 0.1543, 0.17], ["O", 0.8997, 0.9555, 0.0172], ["Mg", 0.5679, 0.1144, 0.3933], ["Mg", 0.9699, 0.1024, 0.1155], ["O", 0.3911, 0.3691, 0.1303], ["Mg", 0.2262, 0.7449, 0.6625], ["O", 0.3127, 0.228, 0.3682], ["O", 0.8196, 0.7305, 0.4139], ["O", 0.5972, 0.6055, 0.0887], ["O", 0.9092, 0.4084, 0.0646], ["O", 0.0873, 0.7677, 0.2436], ["Mg", 0.7126, 0.912, 0.2045], ["O", 0.9883, 0.5127, 0.6557], ["O", 0.1257, 0.9257, 0.8768], ["O", 0.992, 0.7422, 0.0063], ["Al", 0.4457, 0.7842, 0.793], ["O", 0.0058, 0.4986, 0.8693], ["O", 0.117, 0.1344, 0.4972], ["Al", 0.7428, 0.77, 0.5375], ["Mg", 0.3988, 0.991, 0.628], ["Mg", 0.8186, 0.7919, 0.9376], ["O", 0.2583, 0.0963, 0.9727], ["O", 0.7714, 0.6322, 0.914], ["Mg", 0.8889, 0.3808, 0.6307], ["Mg", 0.95, 0.0248, 0.866], ["O", 0.899, 0.2658, 0.7623], ["O", 0.321, 0.6131, 0.9977], ["O", 0.4471, 0.2444, 0.9429]]}, "structure_after_r2scan": {"lattice_angstrom": [[11.704, -0.019, 0.277], [-0.019, 11.471, -0.159], [0.277, -0.159, 11.905]], "sites_fractional": [["Mg", 0.5901, 0.424, 0.7367], ["O", 0.6984, 0.8788, 0.0217], ["Mg", 0.6274, 0.9796, 0.6447], ["Mg", 0.5745, 0.3596, 0.9719], ["O", 0.0124, 0.1795, 0.9656], ["O", 0.7174, 0.1411, 0.6453], ["Al", 0.0453, 0.7961, 0.8669], ["O", 0.0091, 0.4023, 0.3383], ["O", 0.2365, 0.5119, 0.3436], ["O", 0.6396, 0.7606, 0.2606], ["Mg", 0.521, 0.4194, 0.5047], ["Mg", 0.3102, 0.5028, 0.6203], ["Al", 0.1596, 0.198, 0.936], ["O", 0.5676, 0.979, 0.2733], ["O", 0.0561, 0.1955, 0.2265], ["O", 0.1819, 0.1919, 0.7923], ["Mg", 0.2075, 0.1285, 0.278], ["Al", 0.3433, 0.7575, 0.0323], ["O", 0.5952, 0.5372, 0.6063], ["O", 0.2487, 0.9121, 0.6295], ["Mg", 0.0518, 0.3601, 0.1695], ["Mg", 0.369, 0.5422, 0.8494], ["Mg", 0.5302, 0.475, 0.1839], ["O", 0.7849, 0.0818, 0.8695], ["Mg", 0.9529, 0.3329, 0.9073], ["Mg", 0.2678, 0.4767, 0.0858], ["Al", 0.2409, 0.9472, 0.9665], ["O", 0.8174, 0.55, 0.2539], ["O", 0.4386, 0.62, 0.2543], ["O", 0.772, 0.908, 0.5981], ["Mg", 0.5053, 0.0717, 0.1577], ["Mg", 0.1185, 0.5943, 0.2768], ["O", 0.0478, 0.958, 0.1609], ["O", 0.2081, 0.9659, 0.3307], ["Mg", 0.9213, 0.897, 0.6562], ["O", 0.6412, 0.2631, 0.8405], ["O", 0.5586, 0.2101, 0.2535], ["O", 0.5362, 0.4959, 0.881], ["O", 0.5485, 0.7392, 0.8825], ["Mg", 0.0034, 0.655, 0.5791], ["O", 0.7381, 0.126, 0.3766], ["O", 0.7589, 0.4521, 0.7126], ["O", 0.8101, 0.464, 0.4869], ["O", 0.1188, 0.6916, 0.7876], ["O", 0.7536, 0.0891, 0.1393], ["Mg", 0.5442, 0.8828, 0.9769], ["Al", 0.9006, 0.5035, 0.3754], ["Mg", 0.9892, 0.7748, 0.3893], ["O", 0.0032, 0.0333, 0.707], ["O", 0.459, 0.814, 0.1049], ["Mg", 0.2835, 0.2998, 0.7148], ["Al", 0.3389, 0.238, 0.0544], ["Al", 0.5355, 0.1479, 0.8759], ["O", 0.0065, 0.6051, 0.4178], ["Al", 0.6155, 0.6159, 0.937], ["Al", 0.7404, 0.1976, 0.5099], ["Mg", 0.5028, 0.6779, 0.5886], ["O", 0.36, 0.8575, 0.9078], ["O", 0.2358, 0.8555, 0.086], ["Mg", 0.9943, 0.1659, 0.6181], ["O", 0.4976, 0.854, 0.6803], ["Mg", 0.4999, 0.2034, 0.6288], ["O", 0.506, 0.0816, 0.7484], ["O", 0.5285, 0.0071, 0.5119], ["O", 0.2396, 0.4632, 0.7758], ["Al", 0.7447, 0.0258, 0.0009], ["Al", 0.7778, 0.7028, 0.2705], ["O", 0.2165, 0.3559, 0.5623], ["O", 0.6005, 0.2629, 0.5034], ["O", 0.5716, 0.0559, 0.9901], ["Al", 0.53, 0.7096, 0.1784], ["Al", 0.7124, 0.1928, 0.2464], ["O", 0.9174, 0.8338, 0.8088], ["Al", 0.7411, 0.5434, 0.5964], ["Al", 0.1069, 0.5356, 0.7519], ["O", 0.3742, 0.6644, 0.7278], ["O", 0.8192, 0.6725, 0.6147], ["O", 0.8888, 0.2405, 0.5149], ["O", 0.661, 0.389, 0.1062], ["O", 0.8457, 0.8044, 0.1829], ["O", 0.1717, 0.5976, 0.5954], ["Mg", 0.9427, 0.2468, 0.3516], ["Mg", 0.1551, 0.9521, 0.4937], ["O", 0.0325, 0.8287, 0.5374], ["Mg", 0.5649, 0.8738, 0.399], ["O", 0.1133, 0.5172, 0.1327], ["Al", 0.7652, 0.1936, 0.7745], ["Al", 0.1595, 0.8826, 0.2195], ["O", 0.2101, 0.3141, 0.0244], ["Mg", 0.1334, 0.4721, 0.4709], ["Mg", 0.0054, 0.5624, 0.0234], ["Mg", 0.1669, 0.0325, 0.7266], ["O", 0.4436, 0.3674, 0.6688], ["Al", 0.4164, 0.2815, 0.2688], ["O", 0.4081, 0.568, 0.5009], ["O", 0.3392, 0.1543, 0.6056], ["Al", 0.7956, 0.4173, 0.1575], ["Al", 0.9564, 0.858, 0.0994], ["O", 0.8143, 0.3039, 0.2525], ["Al", 0.2499, 0.215, 0.5072], ["Mg", 0.8654, 0.553, 0.7932], ["Al", 0.3779, 0.5378, 0.3624], ["O", 0.4708, 0.4117, 0.3407], ["O", 0.6133, 0.7541, 0.4937], ["O", 0.3581, 0.1552, 0.1745], ["O", 0.8982, 0.9671, 0.0129], ["Mg", 0.5612, 0.1131, 0.3937], ["Mg", 0.9752, 0.1008, 0.1125], ["O", 0.3943, 0.371, 0.1395], ["Mg", 0.2272, 0.7433, 0.6639], ["O", 0.3143, 0.2254, 0.3719], ["O", 0.8263, 0.7557, 0.3975], ["O", 0.5884, 0.6076, 0.0825], ["O", 0.9162, 0.4093, 0.0649], ["O", 0.0939, 0.7568, 0.2614], ["Mg", 0.7059, 0.912, 0.1919], ["O", 0.9865, 0.507, 0.6624], ["O", 0.1268, 0.9289, 0.8774], ["O", 0.9912, 0.7424, 0.0001], ["Al", 0.4432, 0.7823, 0.7937], ["O", 0.0071, 0.4952, 0.871], ["O", 0.1257, 0.1258, 0.5108], ["Al", 0.7531, 0.7768, 0.529], ["Mg", 0.4017, 0.9878, 0.6269], ["Mg", 0.8122, 0.7855, 0.9316], ["O", 0.2571, 0.0957, 0.9889], ["O", 0.7626, 0.6272, 0.9058], ["Mg", 0.8865, 0.3771, 0.6244], ["Mg", 0.9522, 0.0338, 0.8662], ["O", 0.8991, 0.266, 0.756], ["O", 0.324, 0.6123, 0.9985], ["O", 0.4446, 0.2486, 0.947]]}, "run_times": ["r²SCAN and HSE06 on the channel's crystal in our DFT code (8 atoms): 8 s on 16 vCPUs (Intel Xeon).", "melt, quench and vibrations of the glass with PET-MAD, 6 runs (132 atoms): 1,480 to 3,333 s each on 4 vCPUs (AMD EPYC, Intel Xeon).", "r²SCAN relaxation of the glass in our DFT code, 6 runs (132 atoms): 103 to 296 s each on 16 vCPUs (AMD EPYC).", "levels of the glass in our DFT code, once with HSE06 and twice with dielectric-dependent PBE0, 6 runs (132 atoms): 271 to 443 s each on 16 vCPUs (AMD EPYC).", "melt and quench of the insulator on the channel with PET-MAD, 10 runs (301 atoms): 919 to 1,281 s each on 16 vCPUs (AMD EPYC, Intel Xeon).", "r²SCAN relaxation of the stack in our DFT code, 10 runs (397 atoms): 138 to 260 s each on 16 vCPUs (AMD EPYC, Intel Xeon)."]}